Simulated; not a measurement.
{"formula": "PdAu4Zn", "space_group": "C2/m", "property": "Mössbauer parameters", "of": {"nucleus": "197Au"}, "method": {"name": "r²SCAN", "program": "dft", "known_error": "Those of linear gold(I) were 11 to 38% too small, and those of square-planar gold(III) up to 1.9 mm/s off, most of all where the measured one is near zero."}, "notes": ["Spin–orbit coupling is left out, which can move the gradients at and beside Au. In our tests it moved some heavy elements' by next to nothing, and Bi's in Bi₂Se₃ by over half."], "values": {"sites": {"Au1": {"isomer_shift_mm_per_s": null, "quadrupole_splitting_mm_per_s": 0.84, "Vzz_1e21_V_per_m2": 7.87, "asymmetry": 0.26, "Vzz_axis": "at 31° to its shortest bond (to Zn)"}, "Au2": {"isomer_shift_mm_per_s": null, "quadrupole_splitting_mm_per_s": -0.88, "Vzz_1e21_V_per_m2": -8.19, "asymmetry": 0.33, "Vzz_axis": "at 37° to its shortest bond (to Pd)"}}}, "structure": {"cell": {"a": 4.87, "b": 8.864, "c": 4.807, "beta": 107.65}, "sites": [["Pd", "2a", 0, 0, 0], ["Au", "4g", 0, 0.3382, 0], ["Au", "4h", 0, 0.1626, 0.5], ["Zn", "2d", 0, 0.5, 0.5]], "relaxed_in": "r²SCAN", "starting_structure": "a calculated one from the Alexandria database"}, "ground_state": {"method": "r²SCAN", "program": "dft", "energy_above_hull_meV_per_atom": 53, "magnetic_order": "none"}, "notes_on_the_results": {"notes": ["The parameters are for atoms at rest. Velocities are for the γ ray of 77.3 keV. The splitting has the sign of eQVzz, for the ground level's tabulated quadrupole moment Q of +547 mb (Stone, IAEA, INDC(NDS)-0833, 2021). A site's number counts its element's sites in the structure's order.", "At Au1 the isomer shift comes out as 0.00 mm/s.", "At Au2 the isomer shift comes out as +0.50 mm/s.", "By Löwdin's projections in the DFT code, Au1's d orbitals hold 9.77 electrons, and dxy + dx²−y² − (dxz + dyz)/2 − dz² is 0.00, with z along the axis of Vzz; Au2's d orbitals hold 9.77 electrons, and dxy + dx²−y² − (dxz + dyz)/2 − dz² is +0.01, with z along the axis of Vzz. These counts move charge from anions to cations, so they compare only between sites with like neighbours, and to about 0.03 electron. A positive imbalance makes Vzz more positive, but uneven p orbitals, which aren't counted, often outweigh it.", "The isomer shift is against a source in Pt, from the density at the nucleus by a straight line that is fitted to the measured shifts of 12 sites. It misses those by nearly a fifth of their range, so the shift isn't given as a value."]}, "run_times": {"this_property": ["r²SCAN single point with electric field gradients (6 atoms, 4,500 k-points): 71 s on 16 vCPUs (Intel Xeon).", "r²SCAN single point with electric field gradients on a coarser k-mesh as a check (6 atoms, 13×13×13 k-mesh): 48 s on 4 vCPUs (Intel Xeon).", "r²SCAN single point (6 atoms, 10×10×10 k-mesh): 38 s on 4 vCPUs (Intel Xeon).", "Together these used 25 vCPU-minutes."]}}